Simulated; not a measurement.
{"formula": "CsAg2Ca2F7", "space_group": "I4/mmm", "property": "Bader charges", "method": {"name": "r²SCAN, with Bader's analysis of the density", "program": "our DFT code", "known_error": "In our tests on over 100 crystals, our DFT code's and VASP's mean charges of an element differed by 0.01 e in the median, and by about 0.3 e at most, in perchlorates, where our DFT code's match a calculation with all the electrons."}, "notes": ["Sites are numbered by element in the order of the structure's list, and are given only where an element's atoms differ by 0.05 e or more.", "A Bader charge is not an oxidation state: in a salt it's usually smaller, and in an alloy it also counts how the atoms share the space.", "Our own script averages the atoms' charges, and gives any maximum of the density on a bond between two like atoms of a non-metal or metalloid to those atoms.", "The remaining notes are on the crystal's structure and ground state.", "r²SCAN puts Cu's and Ag's filled d levels too high, so such a compound's gap is typically 1 to 2 eV too narrow, and can close."], "structure": {"cell": {"a": 4.596, "c": 19.86}, "sites": [["Cs", "2a", 0, 0, 0], ["Ag", "4d", 0, 0.5, 0.25], ["Ca", "4e", 0, 0, 0.3886], ["F", "2b", 0, 0, 0.5], ["F", "4e", 0, 0, 0.2758], ["F", "8g", 0, 0.5, 0.1147]], "relaxed_in": "r²SCAN", "starting_structure": "a calculated one from the Alexandria database"}, "values": {"mean_charges_e": {"Cs": 0.91, "Ag": 0.75, "Ca": 1.68, "F": -0.82}, "charges_of_unlike_sites_e": {"F1": -0.85, "F2": -0.77, "F3": -0.85}, "mean_basin_volumes_Å3": {"Cs": 34.0, "Ag": 19.6, "Ca": 11.7, "F": 15.9}}, "ground_state": {"method": "r²SCAN", "program": "our DFT code", "energy_above_hull_meV_per_atom": 76, "magnetic_order": "none"}, "notes_on_the_results": {"notes": ["The remaining notes are on the crystal's structure and ground state.", "The crystal's relaxation began in space group Immm with 12 atoms in the primitive cell, and ended within 0.03 Å of the higher symmetry of space group I4/mmm."]}, "run_times": {"this_property": ["Our DFT code, r²SCAN single point with Bader charges (12 atoms, 200 k-points): 30 s on 4 vCPUs (Intel Xeon)."]}}